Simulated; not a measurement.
{"material": "amorphous La₀.₈Y₀.₂O₁.₂₉N₀.₁₄ on GaN", "family": "amorphous insulators on GaN and silicon carbide", "design": {"channel": "GaN", "host": "La", "guest": "Y", "share": 0.2, "nitrogen": 0.1}, "what": "one cell of amorphous La₀.₈Y₀.₂O₁.₂₉N₀.₁₄", "formula": "La32Y8N6O51", "method": "Quenched from the melt with the learned potential PET-MAD, which also gave the vibrations, and relaxed with its cell in r²SCAN (our DFT code). The gap with vibrations is from one snapshot, so its difference from the gap at rest is noisy. A gap is at Γ. It passes over one filled level for every 20 anions, and up to as many empty ones that are spread over fewer than ten atoms. The optical permittivity is from r²SCAN in VASP.", "check_against_measurements": {"summary": "Barriers for holes were compared with 18 photoemission values from three groups, mostly of simple oxides on GaN. A change of insulator within one group's values was 0.63 eV off, against 1.03 eV for predicting no change, but among the metal oxides alone it was hardly better than predicting no change. Barriers for electrons failed the same check (1.6 eV off, no better than no change), and oxynitrides, the interface's own dipole and the other properties are unchecked.", "properties": {"barrier for holes": {"bar": "missed, with an error in a change of 0.63 eV, where 0.5 was allowed and predicting no change gives 1.03", "least_change_taken_as_resolved": "0.65 eV"}}, "failed": {"barrier for electrons": "an error in a change of 1.63 eV, against a bar of 0.50 and 1.60 for predicting no change"}}, "known_limit": "Against 12 measured cases on GaN and SiC, ten of this method's conduction edges were within about 0.8 eV, as often high as low. MgO's was about 3 eV too low, and that of an oxide of Al and Ti 1.5 eV too high. So a change in the barrier for electrons between insulators was no better than predicting none.", "caveats": ["By our own rule, a cell is partly crystallised if its cations' strongest Bragg peak is over half a perfect crystal's. Glassy ones have 0.15 to 0.4 of it, and some lie between.", "The hybrid's gaps of these glasses can miss those of real films by about 2 eV either way. Silica's is 9.9 eV against a measured 8.9 (Afanas'ev and Stesmans, 2000), and MgO's barriers on GaN are 2.3 eV for holes and 0.1 for electrons, against a measured 1.2 and 2.8 (Supardan and colleagues, 2019)."], "quench_ps": 14.1, "partly_crystallised": false, "density_g_cm3": 5.703, "optical_permittivity_zz": 4.36, "gap_ev": {"r2scan": 2.095, "hse06": 2.829, "dielectric_dependent_pbe0": 3.412, "dielectric_dependent_pbe0_with_vibrations": 3.139}, "cations": {"La": {"anions_around": 5.812, "median_bond_angstrom": 2.445}, "Y": {"anions_around": 5.875, "median_bond_angstrom": 2.295}}, "largest_force_left_ev_angstrom": 0.032, "structure_from_learned_potential": {"lattice_angstrom": [[12.051, 0.0, 0.0], [0.0, 12.051, 0.0], [0.0, 0.0, 12.051]], "sites_fractional": [["La", 0.5128, 0.5391, 0.9451], ["O", 0.2777, 0.3832, 0.7257], ["La", 0.2091, 0.4359, 0.9063], ["O", 0.6096, 0.2394, 0.0066], ["O", 0.5447, 0.1634, 0.5619], ["O", 0.7978, 0.9258, 0.8778], ["La", 0.9783, 0.8025, 0.3053], ["La", 0.6759, 0.7811, 0.8148], ["La", 0.7378, 0.1476, 0.6479], ["La", 0.4628, 0.0177, 0.6771], ["La", 0.4468, 0.5158, 0.3501], ["La", 0.7172, 0.0811, 0.9572], ["La", 0.4677, 0.8109, 0.4321], ["O", 0.3565, 0.6942, 0.334], ["O", 0.4247, 0.1993, 0.3024], ["O", 0.6616, 0.1438, 0.2274], ["Y", 0.2981, 0.1151, 0.4212], ["O", 0.017, 0.2891, 0.552], ["La", 0.7018, 0.3449, 0.8419], ["O", 0.5804, 0.9634, 0.0275], ["O", 0.6583, 0.5746, 0.7951], ["N", 0.5411, 0.9005, 0.2722], ["O", 0.7506, 0.3539, 0.6479], ["O", 0.602, 0.1173, 0.7967], ["Y", 0.9587, 0.9703, 0.7969], ["N", 0.7038, 0.4232, 0.3115], ["La", 0.2883, 0.2887, 0.1605], ["Y", 0.581, 0.7971, 0.0981], ["O", 0.2689, 0.453, 0.2602], ["La", 0.7357, 0.9875, 0.3149], ["O", 0.0748, 0.5808, 0.752], ["N", 0.0394, 0.9006, 0.9623], ["O", 0.5181, 0.3769, 0.8048], ["O", 0.1843, 0.5776, 0.0371], ["O", 0.2965, 0.9301, 0.7616], ["La", 0.9719, 0.102, 0.4807], ["O", 0.5136, 0.7378, 0.9307], ["O", 0.3373, 0.1198, 0.0483], ["N", 0.9523, 0.6526, 0.0382], ["Y", 0.3801, 0.7754, 0.8221], ["La", 0.0107, 0.1902, 0.198], ["O", 0.8371, 0.5632, 0.5684], ["Y", 0.199, 0.8922, 0.6021], ["O", 0.8631, 0.7064, 0.7935], ["La", 0.0399, 0.5344, 0.1676], ["O", 0.5225, 0.8321, 0.7034], ["O", 0.2748, 0.8084, 0.9775], ["La", 0.9537, 0.4241, 0.6836], ["O", 0.8821, 0.4139, 0.8702], ["O", 0.0797, 0.1052, 0.8339], ["La", 0.4905, 0.0616, 0.1704], ["O", 0.1132, 0.2924, 0.0488], ["O", 0.3558, 0.1625, 0.7487], ["O", 0.3354, 0.6001, 0.8323], ["O", 0.0834, 0.5394, 0.515], ["O", 0.0667, 0.841, 0.7209], ["O", 0.3091, 0.5071, 0.4815], ["La", 0.2489, 0.5596, 0.6593], ["O", 0.1513, 0.0596, 0.5398], ["O", 0.6911, 0.4656, 0.0087], ["O", 0.9416, 0.0104, 0.3085], ["N", 0.7911, 0.8178, 0.2352], ["La", 0.6068, 0.2512, 0.3961], ["O", 0.3641, 0.964, 0.5069], ["La", 0.1614, 0.3753, 0.4195], ["La", 0.7148, 0.6337, 0.2719], ["La", 0.8726, 0.834, 0.0462], ["O", 0.1329, 0.6918, 0.2514], ["La", 0.3025, 0.6867, 0.1378], ["Y", 0.1985, 0.6616, 0.4225], ["O", 0.0725, 0.7961, 0.4747], ["La", 0.1732, 0.2064, 0.687], ["O", 0.8873, 0.0189, 0.6279], ["La", 0.4448, 0.2203, 0.9096], ["O", 0.4984, 0.63, 0.1455], ["La", 0.9684, 0.6998, 0.6284], ["Y", 0.9772, 0.2466, 0.9159], ["O", 0.5356, 0.4128, 0.4971], ["La", 0.6566, 0.5331, 0.5973], ["N", 0.993, 0.3585, 0.2809], ["O", 0.5912, 0.6481, 0.4283], ["O", 0.7193, 0.7212, 0.0053], ["O", 0.2835, 0.2569, 0.5215], ["O", 0.078, 0.3339, 0.7964], ["O", 0.834, 0.1762, 0.8215], ["La", 0.2111, 0.993, 0.9382], ["O", 0.7695, 0.1456, 0.451], ["O", 0.2862, 0.735, 0.573], ["O", 0.1779, 0.1906, 0.3035], ["La", 0.8745, 0.4331, 0.4099], ["La", 0.7265, 0.3245, 0.1392], ["La", 0.4347, 0.3209, 0.6321], ["O", 0.8661, 0.2027, 0.0627], ["Y", 0.8215, 0.5808, 0.9279], ["O", 0.9006, 0.6059, 0.3119], ["O", 0.3677, 0.3799, 0.0011], ["La", 0.0933, 0.7187, 0.9077]]}, "structure_after_r2scan": {"lattice_angstrom": [[12.232, -0.324, -0.225], [-0.324, 12.067, -0.004], [-0.225, -0.004, 11.961]], "sites_fractional": [["La", 0.5222, 0.5426, 0.9502], ["O", 0.2801, 0.3812, 0.7295], ["La", 0.217, 0.4366, 0.9115], ["O", 0.6138, 0.2376, 0.0061], ["O", 0.5373, 0.1669, 0.5598], ["O", 0.7957, 0.9301, 0.8794], ["La", 0.9762, 0.7983, 0.298], ["La", 0.6714, 0.7833, 0.812], ["La", 0.7353, 0.1416, 0.645], ["La", 0.4582, 0.0229, 0.679], ["La", 0.44, 0.5213, 0.3538], ["La", 0.7167, 0.0831, 0.9532], ["La", 0.474, 0.8165, 0.4365], ["O", 0.3552, 0.6995, 0.338], ["O", 0.4214, 0.1912, 0.3], ["O", 0.6595, 0.153, 0.2298], ["Y", 0.2958, 0.1152, 0.4218], ["O", 0.0199, 0.2835, 0.5531], ["La", 0.7033, 0.3433, 0.8418], ["O", 0.5981, 0.962, 0.0433], ["O", 0.6637, 0.5832, 0.7884], ["N", 0.5428, 0.9051, 0.2785], ["O", 0.7465, 0.349, 0.6443], ["O", 0.5996, 0.1206, 0.7956], ["Y", 0.9544, 0.9555, 0.7937], ["N", 0.7119, 0.4212, 0.3129], ["La", 0.2906, 0.2804, 0.1612], ["Y", 0.5921, 0.7958, 0.1065], ["O", 0.2712, 0.4455, 0.2614], ["La", 0.7361, 0.9895, 0.3059], ["O", 0.0666, 0.5825, 0.7458], ["N", 0.0405, 0.899, 0.9672], ["O", 0.522, 0.3824, 0.8077], ["O", 0.1777, 0.577, 0.037], ["O", 0.3002, 0.9297, 0.7643], ["La", 0.9684, 0.0953, 0.4854], ["O", 0.5132, 0.7422, 0.9334], ["O", 0.3401, 0.1181, 0.0456], ["N", 0.9491, 0.657, 0.0413], ["Y", 0.3787, 0.776, 0.8236], ["La", 0.0089, 0.1856, 0.1965], ["O", 0.843, 0.5601, 0.5728], ["Y", 0.1997, 0.8938, 0.6013], ["O", 0.8734, 0.7275, 0.7971], ["La", 0.0352, 0.5364, 0.1643], ["O", 0.519, 0.8398, 0.7038], ["O", 0.2769, 0.8099, 0.9796], ["La", 0.9491, 0.4159, 0.6869], ["O", 0.8827, 0.4199, 0.8712], ["O", 0.0734, 0.1013, 0.8287], ["La", 0.493, 0.0607, 0.1684], ["O", 0.1182, 0.2799, 0.0486], ["O", 0.3541, 0.164, 0.7484], ["O", 0.3317, 0.5994, 0.8368], ["O", 0.0832, 0.5349, 0.4999], ["O", 0.0731, 0.8456, 0.7227], ["O", 0.3091, 0.5113, 0.4874], ["La", 0.2394, 0.555, 0.6611], ["O", 0.1501, 0.0596, 0.5401], ["O", 0.6954, 0.4681, 0.0094], ["O", 0.9391, 0.0107, 0.3072], ["N", 0.782, 0.8118, 0.2314], ["La", 0.6059, 0.2517, 0.3971], ["O", 0.357, 0.9609, 0.5032], ["La", 0.1635, 0.3729, 0.4153], ["La", 0.7122, 0.6239, 0.2738], ["La", 0.8712, 0.835, 0.0449], ["O", 0.1347, 0.693, 0.2489], ["La", 0.3039, 0.6888, 0.1363], ["Y", 0.1973, 0.6656, 0.4236], ["O", 0.0739, 0.7968, 0.4699], ["La", 0.1715, 0.2088, 0.6871], ["O", 0.879, 0.0088, 0.6275], ["La", 0.4456, 0.2284, 0.9119], ["O", 0.5013, 0.6293, 0.1509], ["La", 0.9707, 0.702, 0.6262], ["Y", 0.9812, 0.2381, 0.9132], ["O", 0.5318, 0.4119, 0.4906], ["La", 0.6622, 0.5301, 0.5925], ["N", 0.9818, 0.3561, 0.271], ["O", 0.5935, 0.6494, 0.4353], ["O", 0.7163, 0.7175, 0.9985], ["O", 0.2825, 0.2584, 0.5194], ["O", 0.0781, 0.3352, 0.7998], ["O", 0.8328, 0.1845, 0.8136], ["La", 0.2104, 0.992, 0.9318], ["O", 0.7669, 0.1382, 0.4522], ["O", 0.2743, 0.7325, 0.5874], ["O", 0.177, 0.1913, 0.3032], ["La", 0.8853, 0.4358, 0.4099], ["La", 0.7402, 0.3247, 0.1415], ["La", 0.4335, 0.3252, 0.6314], ["O", 0.8659, 0.197, 0.0572], ["Y", 0.8198, 0.5863, 0.9211], ["O", 0.9025, 0.6095, 0.3117], ["O", 0.3747, 0.3841, 0.0068], ["La", 0.0871, 0.719, 0.9108]]}, "run_times": ["r²SCAN and HSE06 on the channel's crystal in our DFT code (4 atoms): 11 s on 16 vCPUs (Intel Xeon).", "melt, quench and vibrations of the glass with PET-MAD, 6 runs (97 atoms): 1,640 to 1,784 s each on 4 vCPUs (AMD EPYC).", "r²SCAN relaxation of the glass in our DFT code, 6 runs (97 atoms): 188 to 955 s each on 16 vCPUs (AMD EPYC, Intel Xeon).", "levels of the glass in our DFT code, once with HSE06 and twice with dielectric-dependent PBE0, 6 runs (97 atoms): 416 to 800 s each on 16 vCPUs (AMD EPYC, Intel Xeon).", "melt and quench of the insulator on the channel with PET-MAD, 10 runs (274 atoms): 851 to 2,939 s each on 16 vCPUs (AMD EPYC, Intel Xeon).", "r²SCAN relaxation of the stack in our DFT code, 10 runs (364 atoms): 649 to 2,013 s each on 16 vCPUs (AMD EPYC, Intel Xeon)."]}